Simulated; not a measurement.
{"formula": "Ba2EuSbO6", "space_group": "C2/m", "property": "the electronic and static permittivities, Born charges and optical vibrations at Γ", "method": {"name": "the dielectric response, starting from the crystal as relaxed in B3LYP", "program": "our DFT code", "run_in": "B3LYP", "as_run": ["Our DFT code calculated the response to a field and the vibrations at Γ by perturbation theory in B3LYP, for the relaxed crystal, in its magnetic order. The force constants come from a coarser k-mesh than usual, on which soft polar vibrations come out too soft."], "by_quantity": ["birefringence: B3LYP, of the electrons alone, at long wavelengths; in size", "refractive index: B3LYP, of the electrons alone, at long wavelengths"], "in_general": "Perturbation theory gives the electronic permittivity and, except in most magnets, the Born charges. Where it can't take the ground state's functional, another stands in. Harmonic vibrations give the ions' part. Against measurements, r²SCAN's electronic permittivity was typically 5% off (HSE06's 2%), at worst 31% high or 66% low, and the top frequency 3%. Across 120 crystals, r²SCAN's static permittivity was typically 4% off below 20, and 21% above. Our DFT code gives the electrons' response and force constants. A repeat uses VASP. Our own scripts take slopes where runs give only forces or Berry phases, impose symmetry and sum rules, find the modes, and apply Gonze and Lee's formulas."}, "notes": ["Our DFT code calculated the response to a field and the vibrations at Γ by perturbation theory in B3LYP, for the relaxed crystal, in its magnetic order. The force constants come from a coarser k-mesh than usual, on which soft polar vibrations come out too soft."], "caution": "Some of these results are doubtful; see the notes after them.", "values": {"electronic_permittivity": 3.88, "static_permittivity": 24.1, "refractive_index": 1.97, "birefringence": 0.008, "lowest_optical_vibration_at_Γ_in_cm⁻¹": 12, "highest_vibration_at_Γ_without_the_longitudinal_shift_in_cm⁻¹": 724, "highest_vibration_at_Γ_with_the_longitudinal_shift_in_cm⁻¹": 724}, "structure": {"cell": {"a": 10.476, "b": 6.067, "c": 6.075, "beta": 125.16}, "sites": [["Ba", "4i", 0.2493, 0, 0.7473], ["Eu", "2a", 0, 0, 0], ["Sb", "2d", 0, 0.5, 0.5], ["O", "4i", 0.2671, 0, 0.2292], ["O", "8j", 0.0202, 0.2662, 0.2876]], "relaxed_in": "B3LYP", "starting_structure": "a measured one from the Crystallography Open Database"}, "notes_on_the_results": {"notes": ["Electronic permittivity ε∞, with the ions held: 3.87 along b, and from 3.88 to 3.90 in the plane of a and c, with a mean of 3.88. Well below the gap and above the vibrations, the mean gives a refractive index of 1.970, and the birefringence is 0.008.", "Born charges in e, as means over directions: Ba +2.69, Eu +4.27, Sb +5.09, O1 −2.45 (principal values −3.45, −1.99 and −1.91), O2 −2.46 (principal values −3.47, −1.97 and −1.94).", "Static permittivity, with the ions free and the cell held: 25.9 along b, and from 22.1 to 24.4 in the plane of a and c, with a mean of 24.1. Of the 20.2 that the ions add to the mean, 4.21 comes from the vibration at 95 cm⁻¹ (kinetic energy 56% Ba, 21% O and 14% Sb), 3.63 from that at 99 cm⁻¹ (56% Ba, 20% O, 14% Sb and 10% Eu) and 2.84 from that at 107 cm⁻¹ (56% Ba, 18% O, 14% Sb and 12% Eu). The polar vibrations' mean frequency, weighted by what each adds and taken over inverse squares, is 126 cm⁻¹.", "Optical vibrations at Γ, without the longitudinal shift, run from 12 to 724 cm⁻¹, and number 27. The lowest one's kinetic energy is 100% O, and the highest one's 100% O. With the field that a long polar wave brings, the polar vibrations reach 677 cm⁻¹ at most, so the highest frequency is still the 724 of one that isn't polar.", "The lowest frequency is too near zero to tell whether the crystal would distort, since for such a vibration a real one under 20 cm⁻¹ can't be told from an imaginary one."], "on_the_method": {"caveats": ["The lowest frequency is too near zero to tell whether the crystal would distort, since for such a vibration a real one under 20 cm⁻¹ can't be told from an imaginary one."]}}, "run_times": {"this_calculation": ["Our DFT code, B3LYP DFPT Γ-point phonons with their ground state (20 atoms, 15 k-points, spin-polarised): 1.7 h on 32 vCPUs (Intel Xeon).", "Our DFT code, B3LYP single point (20 atoms, 30 k-points, spin-polarised): 34 s on 16 vCPUs (AMD EPYC).", "Our DFT code, B3LYP DFPT permittivity and Born charges with their ground state (20 atoms, 30 k-points, spin-polarised): 20 min on 32 vCPUs (AMD EPYC).", "Together these used 66 vCPU-hours."]}}